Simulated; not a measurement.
{"formula": "ZrP2S6", "space_group": "P4_2/m", "property": "point defect", "of": {"defect": "Cl on S's site", "site": ["S", "8k", 0.207, 0.3066, 0.1791]}, "method": {"name": "r²SCAN supercell at one k-point, searched from several starting structures in PBEsol, corrected for its size, and set against HSE06's band edges", "program": "VASP 6.6.1, with our DFT code for the band edges and the permittivity, and pydefect 0.10.1 for the correction", "known_error": "Twenty donors' levels were 0.15 eV from measured ones on average, but the seven deeper than 0.1 eV were 0.4 off and the worst 1.4; formation energies were 0.5 eV off for Schottky and Frenkel pairs, nearly all in halides, and a like calculation of neutral oxygen vacancies was 0.8 eV off."}, "notes": ["The remaining notes are on the crystal's structure and ground state.", "The gap in r²SCAN is typically 20 to 30% too narrow, by our tests."], "caution": "Some of these results are doubtful; see the notes after them.", "structure": {"cell": {"a": 6.8, "c": 9.548}, "sites": [["Zr", "2e", 0, 0, 0.25], ["P", "4j", 0.0554, 0.3431, 0], ["S", "4j", 0.1807, 0.8405, 0], ["S", "8k", 0.207, 0.3066, 0.1791]], "relaxed_in": "r²SCAN", "starting_structure": "a calculated one from the Materials Project"}, "values": {"host_band_gap_eV": 2.5, "stable_charges": null, "transition_levels": [{"charges": "+1/0", "above_valence_band_eV": null, "below_conduction_band_eV": null}, {"charges": "0/-1", "above_valence_band_eV": null, "below_conduction_band_eV": null}], "formation_energy_with_fermi_level_at_valence_band_top_eV": {"+1": -0.25, "0": null, "-1": 3.07}, "formation_energy_with_fermi_level_in_mid_gap_eV": null, "growth_for_these_energies": {"favours_the_defect": "most", "chemical_potentials_from_elements_at_0_K_eV": {"Cl": -1.35, "S": -0.32}, "in_equilibrium_with": ["solid ZrCl₄ from the Materials Project", "solid PS (structure by analogy)"]}, "unpaired_electrons": {"+1": 0, "0": 1, "-1": 0}}, "ground_state": {"method": "r²SCAN", "program": "our DFT code", "energy_above_hull_meV_per_atom": 0, "magnetic_order": "none"}, "notes_on_the_results": {"notes": ["Charges from +1 to −1 were calculated, in a supercell of 54 atoms whose images lie 9.6 Å apart. There, at one mean-value k-point, away from Γ, VASP relaxed ten defect structures with PBEsol, and then, with r²SCAN, the best at each charge that the defect held. A relaxation stops, often at its first step in the second functional, once it is predicted to gain under 4 meV more in the first or 8 meV in the second, and that gain is counted. One that runs out of steps may have up to 50 meV left. The size correction (after Kumagai and Oba) uses a static permittivity of 7.3 to 11.9 by axis. Of two sites it is on the one that is lowest at a charge of +1, by 0.14 eV in PBEsol. Its other charges were started only there, and on another site its levels may differ.", "Aligned by the mean electrostatic potential, HSE06's valence-band top lies 0.38 eV below r²SCAN's, and its conduction-band bottom 0.21 eV above r²SCAN's, whose gap is 1.92 eV with the supercell's settings. Unless it is said below, a deep level stays put while those edges move, so its depth changes by that edge's shift.", "The charges' crossing (+1/−1) lies 1.66 eV above the valence-band top.", "At a charge of +1, it has 1 P at 2.13 Å, where S had 1 P at 2.01 Å. At a charge of −1, it has 1 Zr at 2.42 Å and 1 P at 2.79 Å, where S had 1 P at 2.01 Å and 1 Zr at 2.61 Å, and lies 1.2 Å off the site. At a charge of 0 the defect has the localised electron. 28% of its orbital is on one P, with 18% on one Cl, 20% in all on two S and 6% on another P nearby. The first P's 2 bonds to S, of 1.97 to 2.00 Å, lengthen by 0.03 Å, its bond to Cl, of 2.13 Å, lengthens by 0.41 Å, and its bond to P, of 2.26 Å, shortens by 0.04 Å.", "The following capture's numbers are only for information, and aren't settled, since the energy of one of its two charges isn't. At a charge of 0 the defect can capture a hole from the valence-band top, which frees 1.62 eV. The atoms then move, by 4.5 amu^½ Å in mass-weighted distance, and give 0.87 eV to phonons, so the emission peaks at 0.74 eV. Of that relaxation, 0.08 eV is the correction for the cell's size, mostly for the ions' polarisation beyond it. The motion and its forces are only those within the cell. By the forces that set off that motion, the phonons' mean energy is 28 meV, and so the Huang–Rhys factor is 31. That makes the band 0.37 eV wide at half its height in the cold, and 0.52 eV at 300 K. The two states' parabolas cross 0.16 eV up, which is the classical barrier to capture without light. Any error in HSE06's gap passes into these energies.", "At a charge of 0 the electron is loosely trapped. In our tests such ones came out up to 1.1 eV deeper than in HSE06, so that charge's energy and levels aren't settled. That charge may be the lowest in mid-gap, so the energy there isn't settled.", "These numbers aren't settled, and are only for information. The charges that came out stable are +1, 0 and −1. With the Fermi level at the valence-band top, the formation energy came out at 1.37 eV at a charge of 0. A localised carrier's energy is from an orbital of the distorted cell without it, and moves with its band edge from r²SCAN to HSE06. Counted from the valence-band top, the runs put the level (+1/0) at 1.62 eV and the level (0/−1) at 1.71 eV. In mid-gap the formation energy came out at 1.00 eV.", "Cl₂ is taken as no richer than at 1000 K and 1 bar, and all else is at 0 K. With the Fermi level less than 0.25 eV above the valence-band top its energy is below zero, so it would form until it had pushed the Fermi level back.", "Only the nearest neighbours are listed, so longer bonds may be left out. HSE06 often makes so wide a gap too narrow, by a few tenths of an eV or, in the widest, by over 2 eV, so levels may lie further from one edge or both than is given, and one just inside the true gap may be missed. The edges' error also passes into the formation energies of charged states, and of those with a shallow or localised carrier.", "Another form of this crystal is 1 meV per atom lower, so this one may be unstable to a distortion that this supercell can't hold."]}, "run_times": {"this_property": ["Our DFT code, r²SCAN single point (18 atoms, 36 k-points): 9 s on 4 vCPUs (AMD EPYC).", "Our DFT code, HSE06 single point with band energies (18 atoms, 32 k-points, bands at 2 k-points): 99 s on 16 vCPUs (AMD EPYC).", "Our DFT code, r²SCAN single point with band energies (18 atoms, 54 k-points, bands at 4 k-points): 12 s on 4 vCPUs (AMD EPYC).", "Our DFT code, r²SCAN DFPT Γ-point phonons, permittivity and Born charges with their ground state (18 atoms, 36 k-points, further k-points of its own for the field's response): 63 s on 16 vCPUs (AMD EPYC).", "pydefect, finite-size charge corrections, 26 runs: 2 to 4 s each on 4 vCPUs, summing to 75 s.", "Its runs, timed or not, include those on the perfect crystal, and any on an element, but not those behind its hull of competing phases."]}}